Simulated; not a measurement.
{"formula": "ZnSc2S4", "space_group": "Fd-3m", "property": "effective masses", "method": {"name": "r²SCAN without spin–orbit coupling or phonons, as the bare bands' conductivity masses, averaged over each edge's carriers at 300 K", "program": "The DFT code and BoltzTraP2 26.3.1", "known_error": "In our tests against HSE06 with spin–orbit coupling, r²SCAN's mean masses were 8% off for the electrons of 12 semiconductors and 13% off for the holes of nine, which were mostly too light."}, "notes": ["The distance to the next band is the least at one k-point, among the states within 0.1 eV of the edge.", "Spin–orbit coupling splits a degenerate valence top, and in our tests on nine cubic crystals made the holes' density-of-states mass 1.8 times lighter."], "caution": "The crystal's structure or ground state is in some doubt; see the notes after the results.", "values": {"electron_mass_mₑ": 0.33, "electron_density_of_states_mass_mₑ": 0.31, "effective_density_of_conduction_states_at_300_K_per_cm3": 4.4e+18, "conduction_bottom_at": "Γ", "distance_to_the_next_conduction_band_eV": 0.88, "hole_mass_mₑ": 0.79, "hole_density_of_states_mass_mₑ": 1.8, "effective_density_of_valence_states_at_300_K_per_cm3": 6.3e+19, "valence_top_at": "Γ", "distance_to_the_next_valence_band_eV": 0.0}, "structure": {"origin_choice": 2, "cell": {"a": 10.491}, "sites": [["Zn", "8a", 0.125, 0.125, 0.125], ["Sc", "16d", 0.5, 0.5, 0.5], ["S", "32e", 0.2545, 0.2545, 0.2545]], "relaxed_in": "r²SCAN", "starting_structure": "a calculated one from the Materials Project"}, "ground_state": {"method": "r²SCAN", "program": "dft", "energy_above_hull_meV_per_atom": 3, "magnetic_order": "none"}, "notes_on_the_results": {"notes": ["Three bands meet at the valence top.", "The remaining notes are on the crystal's structure and ground state.", "Learned potentials relaxed some other structures of this formula and put them higher, and DFT didn't calculate them, so one may still be lower.", "At its size, the gap in r²SCAN is typically 20 to 40% too narrow, by our tests, and can be under half the real one."]}, "run_times": {"this_property": ["r²SCAN single point with band energies (14 atoms, 5×5×5 k-mesh, bands at 16 k-points): 5 s on 4 vCPUs (AMD EPYC).", "r²SCAN single point with band energies, 5 runs (14 atoms, 5×5×5 k-mesh): from 4 s (bands at 76 k-points) to 28 s (bands at 320 k-points) on 16 vCPUs, summing to 60 s.", "BoltzTraP2, band interpolation and Boltzmann transport (14 atoms, 4 bands, 172 irreducible k-points): 7 s on 4 vCPUs (Intel Xeon).", "Together these used 17 vCPU-minutes."]}}